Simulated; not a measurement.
{"material": "amorphous Al₆₇La₃₃ oxynitride with 38% N", "nominal_atomic_percent": {"Al": 29.64, "La": 14.6, "N": 21.19, "O": 34.57}, "how_its_cells_were_made": "The learned potential PET-MAD-S 1.6 cooled 6 melts of about 100 atoms (starting temperature 3600 to 4300 K) at 78 to 95 K/ps, with its pressure corrected to DFT's, to 45% of their starting temperature, and then to 300 K in a few ps. VASP, in r²SCAN+rVV10 without spin, then relaxed each glass's atoms and volume at 0 K. Springs kept the hot anions from pairing. So fast a quench leaves more disorder than a real glass has, and the composition may really crystallise or unmix.", "cell": "Number 2 of 6. One cell's values scatter about the glass's.", "atoms_in_the_cell": {"Al": 31, "La": 15, "N": 22, "O": 36}, "structure": {"method": "A learned potential's quench, last relaxed in r²SCAN+rVV10 by our DFT code.", "cubic_cell_side_angstrom": 11.282, "positions_angstrom": {"Al": [[6.24, 2.23, 0.79], [3.12, 2.66, 7.64], [5.98, 6.71, 10.6], [8.95, 11.16, 4.73], [6.91, 4.7, 4.36], [2.1, 5.26, 3.08], [10.4, 8.75, 3.39], [10.3, 3.91, 8.56], [0.1, 6.48, 1.85], [8.2, 6.63, 2.01], [1.29, 2.74, 5.21], [9.38, 6.15, 10.86], [3.02, 8.35, 7.09], [0.59, 0.31, 3.7], [7.4, 9.5, 2.56], [3.08, 0.17, 5.64], [5.32, 5.23, 1.89], [5.7, 0.79, 9.13], [9.44, 3.05, 5.73], [2.94, 6.87, 0.46], [0.51, 6.8, 9.09], [5.81, 11.28, 3.48], [2.93, 10.95, 8.58], [5.39, 2.11, 5.93], [5.78, 6.64, 7.4], [11.23, 0.51, 9.61], [5.61, 9.25, 8.68], [3.61, 1.97, 10.57], [1.19, 0.95, 1.31], [8.5, 5.35, 6.37], [8.98, 3.0, 10.87]], "La": [[4.86, 9.95, 0.67], [6.64, 3.76, 8.49], [10.1, 3.82, 2.74], [8.34, 9.06, 10.06], [4.05, 5.02, 5.39], [9.21, 0.52, 1.5], [8.5, 0.75, 7.89], [7.78, 8.13, 5.48], [0.99, 9.08, 11.05], [0.36, 6.08, 5.81], [1.11, 3.91, 10.85], [3.85, 2.47, 2.81], [2.56, 8.67, 3.38], [0.11, 9.71, 6.79], [3.24, 5.46, 8.76]], "N": [[8.64, 8.19, 3.04], [2.86, 3.1, 9.4], [10.36, 7.52, 10.07], [0.42, 5.06, 8.58], [4.68, 3.43, 7.06], [6.7, 5.7, 6.04], [6.86, 5.65, 2.79], [2.09, 6.98, 10.1], [4.64, 0.78, 4.77], [2.98, 8.62, 1.05], [6.72, 10.63, 9.11], [9.48, 6.83, 6.23], [4.01, 6.85, 6.9], [1.2, 10.67, 8.89], [8.96, 3.8, 7.3], [1.43, 0.89, 5.17], [2.55, 1.98, 0.77], [7.68, 11.15, 3.48], [5.77, 5.81, 9.06], [1.73, 5.73, 1.34], [9.76, 5.79, 1.34], [5.55, 9.52, 2.83]], "O": [[5.51, 2.08, 10.43], [3.89, 9.46, 8.25], [0.0, 1.56, 2.59], [0.08, 0.2, 0.13], [10.45, 2.84, 0.52], [5.74, 8.42, 10.28], [5.57, 0.94, 1.84], [9.8, 10.75, 9.27], [7.66, 6.79, 0.08], [2.7, 9.67, 5.88], [8.03, 2.12, 9.7], [9.04, 10.1, 6.14], [0.18, 5.58, 3.42], [5.88, 3.27, 4.57], [2.09, 3.58, 6.53], [3.94, 4.99, 2.95], [6.23, 1.42, 7.46], [8.58, 4.23, 4.69], [2.04, 3.61, 3.84], [7.89, 10.0, 0.87], [4.72, 6.26, 0.51], [3.26, 0.87, 7.3], [0.15, 8.25, 2.04], [0.22, 8.48, 4.75], [1.28, 7.78, 7.53], [10.78, 2.2, 9.1], [4.0, 0.33, 9.82], [9.2, 4.55, 10.02], [10.36, 10.61, 3.68], [7.96, 2.5, 1.02], [2.38, 6.53, 4.35], [5.33, 3.6, 1.28], [6.51, 8.25, 7.55], [1.69, 10.92, 2.48], [9.15, 1.39, 5.53], [11.0, 3.45, 5.13]]}}, "density": {"method": "The volume that VASP's r²SCAN+rVV10 gave after the learned potential's quench.", "known_error": "It was 4% from the measured density (root mean square) in 45 oxide glasses and dense films.", "g_per_cm3": 4.4}, "thermal_conductivity": {"method": "Calculated by the harmonic theory of Allen and Feldman, in r²SCAN+rVV10 without spin, by our plane-wave PAW DFT code. That relaxed the cell's atoms again at its volume, to 0.003 eV/Å, and found its force constants by perturbation theory, at 500 eV and Γ. They were interpolated to 4×4×4 wavevectors, with the long-ranged forces of the Born charges. A mode's diffusivity sums its couplings to the others by the heat flux, and we gave that sum's delta function a Gaussian's standard deviation of 1.2 meV, which is four spacings of the lower half of the modes. The modes have Bose–Einstein statistics, and the structure is frozen at every temperature. Anharmonicity, the long free paths of sound waves, any electrons' heat and a film's interfaces are left out.", "known_error": "It usually reads low, and it failed its check on films. For about 55 bulk oxide glasses at room temperature, it gave a median 0.8 of the measured value, and 0.65 to 1.1 for eight in ten. About a quarter of those were measured as diffusivities, which we multiplied by our own heat capacities. For 19 oxide and nitride films the median was 0.8 too, but that range was 0.5 to 1.6, and it predicted the changes between one laboratory's films no better than assuming none. In–Zn and In–Ga–Zn oxides read 0.45 to 0.75, and no oxide of Hf or Zr could be checked. Other temperatures are nearly unchecked, and the cold values can be much lower still, as Si₃N₄'s was at 100 K.", "at_300_k_w_per_m_k": 0.876, "along_x_y_and_z_at_300_k_w_per_m_k": [0.931, 0.819, 0.878], "by_temperature_w_per_m_k": {"100 K": 0.37, "150 K": 0.556, "200 K": 0.698, "250 K": 0.802, "300 K": 0.876, "400 K": 0.97, "500 K": 1.02, "600 K": 1.06}}, "dielectric_response": {"method": "Perturbation theory in r²SCAN+rVV10 by our DFT code, on a shifted 2×2×2 mesh, with the ions' part from the harmonic modes at Γ. One soft mode can dominate that part in a cell.", "known_error": "These weren't themselves checked against measurements. In 356 oxide cells both constants were a median 2% above those of a method in VASP, whose static constant erred by about 25% against measured oxides. That one was 1.6 to 1.8 times too high for five of nine films with much La or Zr, and only 0.4 to 0.6 of the four highest measured constants, those of Nb₂O₅, SrTa₂O₆, LaLuO₃ and a bismuth borate.", "electronic_dielectric_constant": 4.08, "static_dielectric_constant": 15.8, "mean_born_charges_e": {"Al": 2.54, "La": 3.93, "N": -2.62, "O": -2.23}}, "run_times": ["r²SCAN+rVV10 relaxation, perturbation theory with a field and Allen–Feldman sums in our DFT code (104 atoms): 505 s on 16 vCPUs (AMD EPYC)."]}